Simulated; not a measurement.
{"formula": "La3CuSiSe7", "space_group": "P6_3", "property": "second-order optical susceptibility", "method": {"name": "r²SCAN perturbation theory to third order, for the electrons at low frequency with the ions held, on the structure from r²SCAN+rVV10", "program": "The DFT code, with our own scripts for the figures over directions", "known_error": "In our tests on 17 crystals with gaps over 1.5 eV in r²SCAN, a main entry was typically 15% from the one measured with infrared light and at worst 3 times it, in NaNO₂, and small entries were far rougher."}, "notes": ["The response has local fields but no excitons, and keeps r²SCAN's own gap, which is about 1.8 eV on its k-mesh, though a mesh can miss the band edges.", "d is half of χ⁽²⁾, in Voigt's notation with x along a and z along c. Symmetry, and Kleinman's at low frequency, gives the entries that aren't listed, and all change sign in the inverted crystal.", "A powder's d is Kurtz and Perry's root mean square over orientations, which ignores phase matching. The largest d is a size, without its sign.", "Copper's filled 3d levels lie too high in r²SCAN, which often makes the gap far too narrow, so the electrons' response may be several times too large.", "The remaining notes are on the crystal's structure and ground state.", "r²SCAN+rVV10 puts Cu's and Ag's filled d levels too high, so such a compound's gap is typically 0.6 to 1.1 eV too narrow, and can close."], "structure": {"cell": {"a": 10.713, "c": 6.099}, "sites": [["La", "6c", 0.1281, 0.3565, 0], ["Cu", "2a", 0, 0, 0.4748], ["Si", "2b", "1/3", "2/3", 0.5874], ["Se", "2b", "1/3", "2/3", 0.2191], ["Se", "6c", 0.0899, 0.2516, 0.4855], ["Se", "6c", 0.1079, 0.5837, 0.7292]], "relaxed_in": "r²SCAN+rVV10", "starting_structure": "a calculated one from the Materials Project"}, "values": {"powder_d_pm_per_V": 5.23, "largest_d_with_pump_and_harmonic_polarised_alike_pm_per_V": 6.09, "light_polarised_for_that_d": "at θ = 57° from z, at any φ", "d_pm_per_V": {"d31": 5.46, "d33": -1.13}, "refractive_indices_for_light_polarised": {"across c": 2.772, "along c": 2.711}, "miller_ratio_pm_per_V": 0.018}, "ground_state": {"method": "r²SCAN+rVV10", "program": "dft", "energy_above_hull_meV_per_atom": 0, "magnetic_order": "none"}, "notes_on_the_results": {"notes": ["Miller's ratio is the powder's d over the cube of the mean linear susceptibility. The run bounds its own numerical error at 0.01 pm/V in an entry of d."]}, "run_times": {"this_property": ["r²SCAN DFPT Raman tensors and χ⁽²⁾ with their ground state (24 atoms, 36 k-points, further k-points of its own for the field's response): 10 min on 16 vCPUs (Intel Xeon)."]}}